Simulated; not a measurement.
{"formula": "Sc3Au2Ga3", "space_group": "P-62m", "property": "orbital make-up of the electronic states", "method": {"name": "r²SCAN, with Löwdin's projections of the states", "program": "our DFT code", "known_error": "In our tests on 61 crystals, our DFT code and VASP agreed within 0.05 eV on a centre and 1 point on a share nine times in ten, but another choice of orbitals often changes a share by 10 to 60% of itself, and typically moves a centre by 0.1 eV, or by 0.3 for an early metal's d and 0.7 for a metal's p."}, "notes": ["Our DFT code projects the states on free atoms' orbitals, made orthogonal by Löwdin's method, and our own script averages over energy, so counts and shares are approximate.", "A shell's centre is the mean energy of the middle 80% of its filled states, over all its element's atoms, and its marks are the means around their 10% and 90% points. Its count includes its share of the bonds, so a formally empty shell has one too.", "Energies are from the Fermi level, and states are counted down to −12 eV, or −17 for Sc 3d, Ga 4s and Ga 4p. A shell may have gaps between its marks, so its centre is a mean and needn't be a level. Weight in a distant band can pull a mark far out, and the centre too.", "Densities of states are of both spins, and are converged to about 5%, except beside narrow peaks and in dips. Those at the Fermi level are averaged over about 0.1 eV, so beside a steep edge they take in its tail.", "The rest of the states lies in shells that aren't named, such as most elements' outer s, or in no orbital, as between the atoms. Most metals' empty p shells aren't projected on, so their neighbours' counts and shares take in part of that weight.", "The d shell of Sc is wide enough to take in part of the neighbours' states, so its weight in the filled states and at the Fermi level can be too high.", "These states are calculated without spin–orbit coupling, which would split Au 5d."], "values": {"filled_shells": {"Sc 3d": {"electrons_per_atom": 1.9, "centre_eV": -2.33, "lower_mark_eV": -6.3, "upper_mark_eV": -0.3}, "Au 5d": {"electrons_per_atom": 9.5, "centre_eV": -5.66, "lower_mark_eV": -6.4, "upper_mark_eV": -4.6}, "Ga 4s": {"electrons_per_atom": 1.3, "centre_eV": -6.31, "lower_mark_eV": -8.8, "upper_mark_eV": -2.5}, "Ga 4p": {"electrons_per_atom": 2.4, "centre_eV": -2.79, "lower_mark_eV": -6.9, "upper_mark_eV": -0.5}}, "states_at_the_fermi_level_per_eV_per_atom": 0.47, "mean_states_per_eV_per_atom_in_ranges_from_the_fermi_level": {"−1.5 to 0 eV": 0.53, "−0.3 to 0 eV": 0.52, "0 to 0.3 eV": 0.53, "0 to 1.5 eV": 0.62}, "shares_at_the_fermi_level_percent": {"Sc 3d": 53, "Ga 4p": 27, "Ga 4s": 4, "Au 5d": 4, "the rest": 12}, "states_at_the_fermi_level_per_eV_per_atom_of_its_element": {"Sc 3d": 0.66, "Au 5d": 0.067, "Ga 4s": 0.05, "Ga 4p": 0.34}}, "structure": {"cell": {"a": 7.135, "c": 3.437}, "sites": [["Sc", "3f", 0.3911, 0, 0], ["Au", "2d", "1/3", "2/3", 0.5], ["Ga", "3g", 0.7682, 0, 0.5]], "relaxed_in": "r²SCAN", "starting_structure": "a calculated one from the Alexandria database"}, "ground_state": {"method": "r²SCAN", "program": "our DFT code", "energy_above_hull_meV_per_atom": 90, "magnetic_order": "none"}, "notes_on_the_results": {"notes": ["Within 1.5 eV of the Fermi level the density of states, per eV and atom and averaged over about 0.1 eV, is highest (0.79) at +1.25 eV. Within 1.5 eV of the Fermi level it is lowest (0.42) at −1.15 eV."]}, "run_times": {"this_property": ["Our DFT code, r²SCAN single point with density of states (8 atoms, 360 k-points, 2,299-point k-mesh for the density of states): 85 s on 4 vCPUs (Intel Xeon)."]}}